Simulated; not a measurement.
{"formula": "TlNp2Br8", "space_group": "P-1", "property": "Mössbauer parameters", "of": {"nucleus": "237Np"}, "method": {"name": "r²SCAN", "program": "dft", "known_error": "In our tests its isomer shifts missed 6 measured ones by 6 mm/s on average, of a range of 92."}, "notes": ["The parameters are for atoms at rest. They are calculated with harder PAW data than usual. Velocities are for the γ ray of 59.54 keV. They are calculated without the U, on the structure and in the magnetic order that r²SCAN+U gave. The coupling is eQVzz, for the ground level's tabulated quadrupole moment Q of +3886 mb (Stone, IAEA, INDC(NDS)-0833, 2021).", "The isomer shift is against NpAl₂, from the density at the nucleus by a straight line that is fitted to the measured shifts of 6 sites. So few sites, of which only one is in a metal, make the known error itself unsure. The one of Np(VI) was missed by 16 mm/s when it was left out of the fit. We haven't compared this nucleus's calculated couplings with measured ones.", "Spin–orbit coupling is left out, which can move the gradients at and beside Tl and Np. In our tests it moved some heavy elements' by next to nothing, and Bi's in Bi₂Se₃ by over half.", "The gradients are those of the magnetic state, whose order, uneven filling of the orbitals or slight distortion can give a site a gradient or an asymmetry that the structure's symmetry forbids.", "The remaining notes are on the crystal's structure and ground state.", "The ground state's moments on neptunium are the spins alone, without the orbital moments that spin–orbit coupling brings. The real moments on neptunium, and their order, may be quite different, or they may vanish.", "r²SCAN+U can choose the wrong magnetic order, or give one to a crystal that really has none."], "caution": "The crystal's structure or ground state is in some doubt; see the notes after the results.", "values": {"sites": {"Np": {"isomer_shift_mm_per_s": 17, "quadrupole_coupling_mm_per_s": null}}}, "structure": {"cell": {"a": 5.908, "b": 7.519, "c": 8.374, "alpha": 111.27, "beta": 93.97, "gamma": 96.46}, "sites": [["Tl", "1a", 0, 0, 0], ["Np", "2i", 0.4797, 0.6709, 0.3129], ["Br", "2i", 0.0152, 0.6968, 0.2152], ["Br", "2i", 0.2228, 0.3759, 0.4166], ["Br", "2i", 0.3401, 0.9337, 0.6391], ["Br", "2i", 0.4775, 0.7044, 0.9544]], "relaxed_in": "r²SCAN+U (U = 1 eV on Np)", "starting_structure": "a calculated one from the Alexandria database"}, "ground_state": {"method": "r²SCAN+U", "program": "dft", "energy_above_hull_meV_per_atom": 52, "magnetic_order": "ferromagnetic", "kind_of_order_is_decided_in_this_method": false}, "notes_on_the_results": {"notes": ["At Np the calculation gives a quadrupole coupling eQVzz of +15.47 mm/s, from Vzz = +7.91 along a and η = 0.19, with Vzz in 10²¹ V/m².", "No quadrupole coupling is given as a value, since the f shell may be partly filled, and this calculation can't be relied on for which of its orbitals are filled.", "No hyperfine field is given, since at Np it usually comes mostly from the 5f electrons' orbital moment, which needs spin–orbit coupling.", "The remaining notes are on the crystal's structure and ground state.", "The crystal's relaxation moved far from the starting structure.", "The crystal's relaxation began in space group C2/m with 11 atoms in the primitive cell, and didn't keep that symmetry.", "The magnetic order is undecided, since the lowest states are too close to rank with confidence.", "The electrons with a U may settle in several states, and this is the lowest that a search found in this cell. An order of f orbitals can distort a crystal far more here than it really does.", "The crystal comes out as a metal with its U, which suits insulators: a U favours moments, and an order of charges or orbitals that would open a gap can be missed.", "Spin–orbit coupling takes the ground state's density of states at the Fermi level from 0.31 to 0.40 per eV per atom."]}, "run_times": {"this_property": ["r²SCAN single point (11 atoms, 36 k-points, spin-polarised): 47 s on 4 vCPUs (Intel Xeon).", "r²SCAN single point (11 atoms, 300 k-points, spin-polarised): 11 min on 16 vCPUs (Intel Xeon).", "r²SCAN single point with electric field gradients (11 atoms, 588 k-points, spin-polarised, 800 eV cutoff): 9.3 min on 32 vCPUs (Intel Xeon).", "r²SCAN single point with electric field gradients (11 atoms, 300 k-points, spin-polarised, 800 eV cutoff): 15 min on 16 vCPUs (Intel Xeon).", "Together these used 12 vCPU-hours."]}}